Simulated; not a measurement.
{"material": "amorphous As₁₅Ge₁₂Se₆₃Te₁₀", "nominal_atomic_percent": {"As": 15.0, "Ge": 12.0, "Se": 63.0, "Te": 10.0}, "how_its_cells_were_made": "A learned potential (a NEP) cooled 6 melts of about 100 atoms (starting temperature 1200 K) at 0.7 K/ps, under 0.3 GPa, and another, PET-MAD, annealed them. VASP, in r²SCAN+rVV10 without spin, then relaxed each glass's atoms and volume at 0 K. The melts were cooled under a load, which was chosen to bring six trial glasses near their measured densities. So fast a quench leaves more disorder than a real glass has, and the composition may really crystallise or unmix.", "cell": "Number 5 of 6. One cell's values scatter about the glass's.", "atoms_in_the_cell": {"As": 14, "Ge": 12, "Se": 62, "Te": 10}, "structure": {"method": "A learned potential's quench, last relaxed in r²SCAN+rVV10 by our DFT code.", "cubic_cell_side_angstrom": 14.566, "positions_angstrom": {"As": [[5.12, 0.35, 9.71], [4.52, 3.13, 6.46], [14.12, 6.16, 4.81], [12.76, 11.01, 7.96], [9.49, 8.05, 8.23], [2.97, 0.82, 4.46], [9.61, 2.64, 8.01], [8.99, 14.49, 5.71], [7.3, 6.14, 0.84], [1.09, 10.53, 4.44], [7.51, 5.73, 6.15], [13.05, 5.97, 8.04], [14.09, 2.31, 3.03], [7.77, 13.64, 1.45]], "Ge": [[6.05, 8.51, 7.66], [8.07, 10.77, 0.02], [11.16, 2.5, 10.71], [0.16, 13.15, 6.08], [1.09, 13.05, 13.05], [4.98, 11.38, 9.37], [11.29, 8.49, 0.93], [8.83, 3.01, 3.82], [6.99, 2.43, 1.51], [13.45, 0.39, 12.11], [12.84, 5.26, 1.47], [3.84, 3.74, 10.04]], "Se": [[3.42, 13.1, 9.58], [11.02, 11.29, 11.28], [10.45, 1.81, 5.08], [1.29, 3.93, 3.66], [6.62, 13.93, 11.31], [8.6, 5.35, 4.03], [4.17, 9.58, 10.75], [1.81, 11.5, 6.5], [7.22, 9.96, 12.56], [5.85, 8.11, 3.01], [2.67, 11.47, 2.78], [3.93, 4.76, 13.22], [0.2, 6.63, 1.12], [13.79, 12.07, 4.19], [8.92, 3.04, 10.35], [5.98, 4.76, 9.68], [14.07, 10.36, 9.88], [1.0, 0.59, 2.17], [7.15, 12.29, 9.72], [13.3, 3.01, 0.85], [0.94, 8.84, 8.8], [6.41, 0.62, 0.13], [4.0, 1.74, 11.32], [3.09, 13.82, 14.08], [10.15, 9.13, 11.89], [7.8, 5.77, 13.06], [13.65, 13.71, 14.12], [12.47, 8.96, 2.99], [7.46, 8.34, 9.56], [14.16, 4.45, 6.49], [9.33, 2.87, 1.48], [14.29, 2.59, 11.7], [13.2, 13.41, 7.86], [10.67, 12.76, 5.61], [0.93, 0.8, 5.81], [9.34, 12.75, 14.38], [4.52, 0.73, 6.4], [10.65, 9.18, 4.51], [5.51, 7.76, 0.69], [2.5, 5.21, 11.34], [11.16, 0.31, 11.62], [12.99, 7.7, 6.41], [4.27, 6.93, 7.87], [11.06, 6.21, 0.22], [5.64, 4.34, 1.14], [12.17, 5.17, 3.73], [8.93, 0.32, 8.08], [6.37, 3.04, 7.99], [2.69, 3.6, 7.99], [1.32, 10.64, 13.22], [12.45, 9.78, 13.89], [7.46, 8.13, 5.77], [12.01, 2.52, 8.51], [10.58, 11.42, 9.02], [12.41, 3.94, 12.12], [0.59, 13.88, 10.87], [0.31, 6.73, 9.52], [5.24, 10.65, 7.12], [8.97, 8.94, 1.3], [6.34, 11.67, 1.38], [6.74, 1.86, 3.83], [9.45, 5.71, 7.64]], "Te": [[2.9, 7.59, 5.81], [2.28, 1.59, 0.15], [11.06, 7.39, 10.28], [4.47, 6.22, 4.06], [1.97, 4.83, 1.36], [14.51, 10.52, 0.78], [9.41, 11.26, 3.87], [4.13, 13.04, 4.09], [4.72, 10.61, 13.0], [5.56, 6.51, 12.18]]}}, "density": {"method": "The volume that VASP's r²SCAN+rVV10 gave after the learned potential's quench.", "known_error": "It was about 4% under the measured density in 32 chalcogenide glasses and films.", "g_per_cm3": 4.35}, "thermal_conductivity": {"method": "Calculated by the harmonic theory of Allen and Feldman, in r²SCAN+rVV10 without spin, by our plane-wave PAW DFT code. That relaxed the cell's atoms again at its volume, to 0.003 eV/Å, and found its force constants by perturbation theory, at 300 eV and Γ. They were interpolated to 4×4×4 wavevectors, with the long-ranged forces of the Born charges. A mode's diffusivity sums its couplings to the others by the heat flux, and we gave that sum's delta function a Gaussian's standard deviation of 0.38 meV, which is four spacings of the lower half of the modes. The modes have Bose–Einstein statistics, and the structure is frozen at every temperature. Anharmonicity, the long free paths of sound waves, any electrons' heat and a film's interfaces are left out.", "known_error": "It usually reads low, and it failed its check on changes. For about 35 chalcogenide glasses and films at room temperature, it gave a median of about 0.75 of the measured value, and 0.6 to 1.15 for eight in ten. Most bulk selenides read about 0.7, as did Ge₂Sb₂Te₅, the best-measured film, while one laboratory's films and two Te-rich glasses mostly read high. It followed the changes among bulk Ge–Ga–Se glasses, but among like tellurides it did worse than assuming none. Other temperatures are unchecked, and many such glasses soften or crystallise below 600 K.", "cautions": ["Some of these results are doubtful; see the notes after them."], "at_300_k_w_per_m_k": 0.131, "along_x_y_and_z_at_300_k_w_per_m_k": [0.101, 0.151, 0.14], "by_temperature_w_per_m_k": {"100 K": 0.119, "150 K": 0.126, "200 K": 0.128, "250 K": 0.13, "300 K": 0.131, "400 K": 0.131, "500 K": 0.132, "600 K": 0.132}, "notes_on_the_results": {"cautions": ["In this cell, some interpolated modes away from Γ are imaginary, and are left out."]}}, "dielectric_response": {"method": "Perturbation theory in r²SCAN+rVV10 by our DFT code, on one shifted k-point, with the ions' part from the harmonic modes at Γ. One soft mode can dominate that part in a cell.", "known_error": "These weren't checked against measurements, and defect levels in a quenched cell's gap can inflate them. In 99 chalcogenide cells the electronic constant was a median 6% above that of a method in VASP, and the static one 9%.", "electronic_dielectric_constant": 7.49, "static_dielectric_constant": 10.2, "mean_born_charges_e": {"As": 1.73, "Ge": 2.41, "Se": -0.93, "Te": 0.48}}, "run_times": ["r²SCAN+rVV10 relaxation, perturbation theory with a field and Allen–Feldman sums in our DFT code (98 atoms): 1,095 s on 16 vCPUs (AMD EPYC)."]}